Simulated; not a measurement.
{"formula": "CuZnF4", "space_group": "Cmmm", "property": "a calculation that gave no result", "of": {"calculation": "magnetocrystalline anisotropy", "settings": {"functional": "r2SCAN", "self-consistent": false}}, "method": {"name": "magnetocrystalline anisotropy, for the crystal as relaxed in r²SCAN+U (U = 3 eV on Cu)", "program": "dft"}, "notes": ["The remaining notes are on the crystal's structure and ground state.", "In our tests on five chlorides and bromides, the gap in r²SCAN with a U was up to 1.5 eV too narrow. We have tested no fluoride, whose gap may be several eV too narrow.", "r²SCAN+U can choose the wrong magnetic order, or give one to a crystal that really has none."], "structure": {"cell": {"a": 6.573, "b": 6.41, "c": 3.222}, "sites": [["Cu", "2a", 0, 0, 0], ["Zn", "2c", 0.5, 0, 0.5], ["F", "4h", 0.2018, 0, 0.5], ["F", "4i", 0, 0.2961, 0]], "relaxed_in": "r²SCAN+U (U = 3 eV on Cu)", "starting_structure": "a calculated one from the Open Quantum Materials Database"}, "ground_state": {"method": "r²SCAN+U", "program": "dft", "energy_above_hull_meV_per_atom": 14, "magnetic_order": "antiferromagnetic"}, "notes_on_the_results": {"notes": ["The anisotropy is not settled, since second variation couldn't be solved, and self-consistent runs alone aren't made for an order of so low a symmetry. The finest k-mesh has 120 points, with a smearing of 0.05 eV."]}, "run_times": {"this_calculation": ["r²SCAN single point with force-theorem magnetic anisotropy, stopped by an error (12 atoms, 72 k-points, spin-polarised): 17 s on 16 vCPUs (AMD EPYC).", "r²SCAN single point, 2 runs (12 atoms, spin-polarised): 24 s (72 k-points) and 36 s (120 k-points) on 4 vCPUs (AMD EPYC).", "pymatgen, Ewald sums of magnetic dipoles: 1 s on 4 vCPUs (AMD EPYC).", "Together these used 8.6 vCPU-minutes."]}}